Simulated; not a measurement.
{"formula": "HfTiCoRh", "space_group": "F-43m", "property": "magnetic moments under pressure", "method": {"name": "r²SCAN, from cells of slightly less and more volume with the shape and atoms relaxed, at 0 K", "program": "dft", "known_error": "In our tests of r²SCAN on three strongly magnetic metals, the net moment's fall with pressure was within 12% of the measured one in two of them, but three times too small in YFe₂, and in 29 crystals whose d ln m/d ln V was 1 or more, another meta-GGA found no magnetic order in half, and typically differed by a factor of two in the rest."}, "notes": ["The values leave out spin–orbit coupling.", "The remaining notes are on the crystal's structure and ground state.", "r²SCAN puts the magnetic metals Cr, Fe and Co too low in energy beside many of their compounds, so one that has been made can seem unstable, most of all where that element is among its competing phases.", "r²SCAN can give a metal moments that are too large, or that the real one lacks, and can choose the wrong order."], "values": {"log_moment_slope_with_log_volume": 1.11, "hydrostatic_bulk_modulus_GPa": 173}, "structure": {"cell": {"a": 6.281}, "sites": [["Hf", "4a", 0, 0, 0], ["Ti", "4b", 0.5, 0.5, 0.5], ["Co", "4c", 0.25, 0.25, 0.25], ["Rh", "4d", 0.75, 0.75, 0.75]], "relaxed_in": "r²SCAN", "starting_structure": "a calculated one from the Alexandria database"}, "ground_state": {"method": "r²SCAN", "program": "dft", "energy_above_hull_meV_per_atom": 97, "magnetic_order": "ferromagnetic"}, "notes_on_the_results": {"notes": ["With 2% less and more volume (steps of 0.02 in ln V), and the shape and atoms relaxed, in the same magnetic order, the pressure changes by +3.60 and −3.31 GPa, which is a bulk modulus of 173 GPa.", "The integral of the spin density's size, which is 0.58 μB per atom, changes by −2.22% when squeezed and by +2.23% when stretched, so d ln m/d ln V is 1.11. The net moment changes by −0.011 and +0.010 μB per formula unit."]}, "run_times": {"this_property": ["r²SCAN relaxation in a fixed cell, 3 runs (4 atoms, 15×15×15 k-mesh, spin-polarised, 1 step): 13 to 17 s each on 16 vCPUs (Intel Xeon), summing to 46 s."]}}